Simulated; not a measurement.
{"formula": "H2Te2O3F4", "space_group": "Fdd2", "property": "band gap", "method": {"name": "HSE06, without phonons or spin–orbit coupling, but for the values that name the coupling", "program": "dft", "known_error": "In our tests on crystals of molecules or rare-gas atoms, HSE06's gap was 2 to 4.6 eV narrower than our G₀W₀'s and 3.8 narrower than one measured band gap, though 0.3 above one edge of absorption."}, "notes": ["The change that spin–orbit coupling makes to the gap is from HSE06 made self-consistent with it.", "Coordinates of k are in the reciprocal axes of the conventional cell."], "values": {"band_gap_eV": 6.15, "gap_type": "direct", "valence_top_at": "zone-boundary point k = (0.5, 0.5, 0.5)", "conduction_bottom_at": "zone-boundary point k = (0.5, 0.5, 0.5)", "least_direct_gap_eV": 6.15, "band_gap_with_spin_orbit_eV": 6.02, "least_direct_gap_with_spin_orbit_eV": 6.02}, "structure": {"cell": {"a": 11.57, "b": 20.622, "c": 4.681}, "sites": [["H", "16b", 0.1233, 0.1007, 0], ["Te", "16b", 0.1101, 0.4487, 0.9611], ["O", "8a", 0, 0, 0.6737], ["O", "16b", 0.066, 0.3676, 0.1213], ["F", "16b", 0.035, 0.0692, 0.2268], ["F", "16b", 0.0469, 0.21, 0.0587]], "relaxed_in": "r²SCAN+rVV10", "starting_structure": "a measured one from the Crystallography Open Database"}, "ground_state": {"method": "r²SCAN+rVV10", "program": "dft", "energy_above_hull_meV_per_atom": 0, "band_gap_eV": 5.18, "band_gap_with_spin_orbit_eV": 5.06, "magnetic_order": "none"}, "run_times": {"this_property": ["HSE06 single point (22 atoms, 24 k-points): 18 s on 16 vCPUs (AMD EPYC).", "HSE06 single point with band energies (22 atoms, 24 k-points, bands at 2 k-points): 22 s on 16 vCPUs (AMD EPYC).", "HSE06+SOC single point with band energies (22 atoms, 24 k-points, bands at 2 k-points): 1.8 min on 32 vCPUs (AMD EPYC).", "Together these used 67 vCPU-minutes."]}}